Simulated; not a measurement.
{"formula": "Pb2(VO)3(SeO3)5", "space_group": "Pnma", "property": "relaxed structure and ground state", "method": {"name": "r²SCAN+D3", "program": "dft", "in_general": "The crystal is relaxed with density functional theory in a plane-wave PAW code, using r²SCAN+D3, with spin. That is r²SCAN, a meta-GGA functional, with the D3(BJ) correction for dispersion forces. DFT starts from a learned potential's guess (PET-MAD or PET-OMat) where that lies near the starting structure, and from the starting structure too where the guess goes far. A few collinear magnetic orders are tried wherever a moment survives, and the relaxation keeps the starting symmetry unless such an order lowers it. All this is at 0 K, for perfectly ordered crystals, without zero-point energy, spin–orbit coupling or a Hubbard U. D3 adds an attraction between pairs of atoms, whose strength goes by their elements and their numbers of neighbours. It is used with Becke–Johnson damping and without its three-body term. D4 has one, but its pair terms differ too, since they depend on charges and have other fitted numbers. In the binding between layers, chains or molecules, that difference outweighed the triples in about half of 38 crystals that we compared. For some elements the pairs' strength can change abruptly with the number of neighbours, which put steps of up to 75 meV per atom in the energies of their measured crystals as we scaled the cells. Such steps turned up with Cr, Mn, Fe, Co, Ni, Ge, Mo, Tc, Ru, Pd, In, Sn, W, Re, Tl and Pb, though seldom with some of them.", "caveats": ["Spin–orbit coupling, which is left out, may narrow this gap. In our tests on 186 insulators with lead, pooled over methods from PBE and r²SCAN to hybrids and G₀W₀, it took 0.3 eV off the gap in the median, and up to 1.4."]}, "notes": ["The dispersion term of r²SCAN+D3 can change abruptly with an atom's number of neighbours. As we scaled measured crystals' cells, this put steps of up to 6 meV per atom in the energies of some with Pb. We didn't check this crystal or its elements' references for such a step. One could make its cell and energy wrong."], "values": {"volume_Å3_per_atom": 14.43, "density_g_per_cm3": 5.14, "formation_energy_eV_per_atom": -1.506, "band_gap_eV": 1.8, "least_direct_gap_eV": 1.8, "magnetic_order": "antiferromagnetic", "net_spin_moment_μB_per_formula_unit": 0.0, "largest_atomic_spin_moment_μB": 0.7}, "structure": {"cell": {"a": 16.773, "b": 10.698, "c": 9.005}, "sites": [["Pb", "4c", 0.1913, 0.25, 0.1212], ["Pb", "4c", 0.2805, 0.25, 0.646], ["V", "4c", 0.4755, 0.25, 0.5191], ["V", "8d", 0.1567, 0.507, 0.4714], ["Se", "4c", 0.0589, 0.25, 0.5995], ["Se", "8d", 0.0452, 0.0187, 0.1836], ["Se", "8d", 0.1846, 0.5216, 0.8276], ["O", "4c", 0.0368, 0.25, 0.7789], ["O", "4c", 0.4268, 0.25, 0.365], ["O", "8d", 0.0562, 0.1161, 0.0323], ["O", "8d", 0.0836, 0.6023, 0.4586], ["O", "8d", 0.0919, 0.6119, 0.1158], ["O", "8d", 0.1199, 0.0865, 0.2847], ["O", "8d", 0.128, 0.1291, 0.6046], ["O", "8d", 0.2142, 0.5657, 0.6513], ["O", "8d", 0.2427, 0.6234, 0.9213], ["O", "8d", 0.2506, 0.6016, 0.3653]], "relaxed_in": "r²SCAN+D3", "starting_structure": "a measured one from the Crystallography Open Database", "before_relaxation": {"space_group": "Pnma", "cell": {"a": 17.013, "b": 10.71, "c": 9.059}, "sites": [["Pb", "4c", 0.1918, 0.25, 0.1327], ["Pb", "4c", 0.2823, 0.25, 0.644], ["V", "4c", 0.4787, 0.25, 0.5202], ["V", "8d", 0.1573, 0.5075, 0.4729], ["Se", "4c", 0.0622, 0.25, 0.6052], ["Se", "8d", 0.0455, 0.0188, 0.1835], ["Se", "8d", 0.1869, 0.519, 0.8268], ["O", "4c", 0.0421, 0.25, 0.7823], ["O", "4c", 0.4294, 0.25, 0.3704], ["O", "8d", 0.058, 0.1164, 0.0352], ["O", "8d", 0.0869, 0.605, 0.4687], ["O", "8d", 0.0887, 0.6137, 0.1181], ["O", "8d", 0.1191, 0.0821, 0.2867], ["O", "8d", 0.1292, 0.1309, 0.6037], ["O", "8d", 0.2156, 0.5633, 0.6531], ["O", "8d", 0.2422, 0.6227, 0.9207], ["O", "8d", 0.2488, 0.6019, 0.3646]]}}, "measured": ["The calculation began from the structure of COD 4315914 (Li et al., Inorganic Chemistry, 2010, doi:10.1021/ic100462r)."], "notes_on_the_results": {"notes": ["Relaxed Pb₂(VO)₃(SeO₃)₅: space group Pnma, 112 atoms in the primitive cell, 14.43 Å³ per atom, 5.14 g/cm³", "Neighbours: Pb1 has 8 O at 2.54 to 2.96 Å [2 more O at 3.22 Å]. Pb2 has 8 O at 2.47 to 2.89 Å. V1 and V2 have 6 O (1 at 1.60 to 1.61 and 5 at 1.95 to 2.23 Å) [VO₆ octahedron, uneven bonds, angles 69 to 109°]. Se1, Se2 and Se3 have 3 O at 1.66 to 1.74 Å [SeO₃ trigonal pyramid]. O1 has 1 Se at 1.66 Å and 1 V at 2.09 Å (Se–O–V 164°). O2 and O4 have 1 V at 1.60 to 1.61 Å. O3, O5, O6 and O7 have 1 Se at 1.71 to 1.74 Å, 1 V at 1.95 to 2.05 Å (Se–O–V 117 to 135°) and 1 Pb at 2.58 to 2.89 Å. O8 has 1 Se at 1.73 Å, 1 V at 1.99 Å (Se–O–V 122°) and 1 Pb at 2.54 Å. O9 has 1 Se at 1.69 Å, 1 V at 2.23 Å and 1 Pb at 2.47 Å. O10 has 1 Se at 1.74 Å, 1 V at 2.10 Å (Se–O–V 101°) and 2 Pb at 2.59 and 2.96 Å. The shortest Pb–V distance is 3.46 Å.", "Formation energy: −1.506 eV per atom, from fcc Pb (space group Fm-3m), bcc V (space group Im-3m), trigonal Se (space group P3_121) and O₂ molecules.", "Magnetism: undecided, since the lowest states are too close to rank with confidence. One has a net moment of 1.0 μB per formula unit, and the results here are for another, which is antiferromagnetic, with no net moment. Spins are opposed in all of the V2–V2 pairs at 5.20 Å and in all at 5.29 Å. The moments within atomic spheres, whose radii are about 0.4 of each atom's shortest bond and so grow with it, are V1 ±0.70, V2 ±0.69, O2 ±0.11, O4 ±0.11 μB. A doubled cell would be over our limit of 160 atoms, so spins that are one cell apart were parallel in every start.", "This is the lowest state found from 49 collinear starts. On the structure relaxed from parallel spins, rougher runs with fewer k-points give the states these energies in meV per V, by the share of pairs that are opposed: this order (all of V2–V2 at 5.20 Å, all at 5.29 Å and half of V1–V2 at 6.03 Å), −1.4; all of V2–V2 at 5.20 Å, none at 5.29 Å and half of V1–V2 at 6.03 Å, −1.3; all of V2–V2 at 5.20 Å, half at 5.29 Å and half of V1–V2 at 6.03 Å, −1.2; parallel, 0. With the full k-points, and relaxed only where that promised a gain, this state lies 1.4 meV per V below parallel spins. Relaxing this order promised next to no gain, so its structure is the one to which the parallel start relaxed. The gap depends on the order: in r²SCAN+D3 and on the same k-points, the other state, with a net moment of 1.0 μB per formula unit, has a gap that is 0.09 eV narrower. In the rougher runs, an opposed order at −1.4 meV per V has a gap in r²SCAN+D3 that is 0.17 eV wider than parallel spins'. The list leaves out further states, from −1.2 up.", "Band gap (r²SCAN+D3): 1.80 eV, direct, at Γ. Spin–orbit coupling, which is left out, may narrow this gap. In our tests on 186 insulators with lead, pooled over methods from PBE and r²SCAN to hybrids and G₀W₀, it took 0.3 eV off the gap in the median, and up to 1.4."]}, "run_times": {"this_calculation": ["The learned potential PET-OMat, first guess at the structure, which DFT may not use (112 atoms): 21 s on 4 vCPUs (AMD EPYC).", "r²SCAN+D3 single point, 54 runs (112 atoms): from 26 s (4 k-points, spin-polarised, light settings) to 9.9 min (24 k-points, spin-polarised) on 16 vCPUs, summing to 92 min.", "r²SCAN+D3 relaxation (112 atoms, 8 k-points, spin-polarised, 8 steps): 7.1 min on 16 vCPUs (Intel Xeon).", "r²SCAN+D3 single point with band energies, 2 runs (112 atoms, 24 k-points, spin-polarised): 11 min (bands at 21 k-points) and 18 min (bands at 38 k-points) on 16 vCPUs (Intel Xeon).", "s-dftd3, D3 dispersion energies at several volumes (112 atoms): 1 s on 4 vCPUs (AMD EPYC).", "Together these used 34 vCPU-hours."]}}